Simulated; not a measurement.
{"formula": "Ba2NiH4", "space_group": "C2/c", "property": "band gap", "method": {"name": "HSE06, without phonons or spin–orbit coupling, but for the values that name the coupling", "program": "dft", "known_error": "In our tests on eight compounds of Cr, Fe, Co or Ni without moments, HSE06's gap was always wider than the measured one, by 0.5 to 2.3 eV, about as much as it lay above plain r²SCAN's."}, "notes": ["Coordinates of k are in the reciprocal axes of the conventional cell."], "values": {"band_gap_eV": 1.31, "gap_type": "indirect", "valence_top_at": "zone-boundary point k = (1, 0, 0)", "conduction_bottom_at": "Γ", "least_direct_gap_eV": 1.39, "least_direct_gap_at": "Γ", "band_gap_with_spin_orbit_eV": 1.3}, "structure": {"cell": {"a": 16.724, "b": 7.829, "c": 8.034, "beta": 109.34}, "sites": [["Ba", "4e", 0, 0.0036, 0.25], ["Ba", "4e", 0, 0.4896, 0.25], ["Ba", "8f", 0.245, 0.4996, 0.4226], ["Ni", "8f", 0.1163, 0.2687, 0.5821], ["H", "8f", 0.0146, 0.2427, 0.5227], ["H", "8f", 0.1296, 0.4747, 0.5977], ["H", "8f", 0.1342, 0.2324, 0.4002], ["H", "8f", 0.1643, 0.178, 0.7667]], "relaxed_in": "r²SCAN", "starting_structure": "a guess, made by putting other elements into another crystal's structure, and relaxing or resizing it with learned potentials"}, "ground_state": {"method": "r²SCAN", "program": "dft", "energy_above_hull_meV_per_atom": 39, "band_gap_eV": 0.71, "magnetic_order": "none"}, "notes_on_the_results": {"notes": ["The gap with spin–orbit coupling is HSE06's, less the 0.01 eV that the coupling takes from the gap in r²SCAN on this structure."]}, "run_times": {"this_property": ["HSE06 single point with band energies (28 atoms, 32 k-points, bands at 4 k-points): 44 s on 32 vCPUs (Intel Xeon).", "r²SCAN+SOC single point with band energies (28 atoms, 32 k-points, with a search for the band edges over many further k-points): 45 s on 16 vCPUs (Intel Xeon).", "Together these used 35 vCPU-minutes.", "Of these, the runs added for a study of the band edges with spin–orbit coupling (methods run: r²SCAN+SOC) used 12 vCPU-minutes.", "A calculation may also rest on runs that weren't added for it."]}}